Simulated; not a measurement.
{"formula": "Y2Fe3Ir", "space_group": "P6_3/mmc", "property": "electric field gradients and quadrupole couplings", "method": {"name": "r²SCAN", "program": "dft", "known_error": "These runs use the DFT code's usual PAW data, as the ground state did."}, "notes": ["The gradients are for atoms at rest. Vzz is the tensor's principal value of largest size. A coupling is the size of eQVzz/h, for the isotope's tabulated quadrupole moment Q (Stone, IAEA, INDC(NDS)-0833, 2021).", "Spin–orbit coupling is left out, which can move the gradients at and beside Ir. In our tests it moved some heavy elements' by next to nothing, and Bi's in Bi₂Se₃ by over half.", "The gradients are those of the magnetic state, whose order, uneven filling of the orbitals or slight distortion can give a site a gradient or an asymmetry that the structure's symmetry forbids. Where it makes a site's atoms differ, the largest is given. An NQR line leaves out the hyperfine field of that order, which would split it.", "The remaining notes are on the crystal's structure and ground state.", "r²SCAN puts the magnetic metals Cr, Fe and Co too low in energy beside many of their compounds, so one that has been made can seem unstable, most of all where that element is among its competing phases.", "r²SCAN can give a metal moments that are too large, or that the real one lacks, and can choose the wrong order."], "caution": "Some of these results are doubtful; see the notes after them.", "values": {"sites": {"Y": {"Vzz_1e21_V_per_m2": -1.09, "asymmetry": 0.0}, "Fe": {"Vzz_1e21_V_per_m2": -4.99, "asymmetry": 0.53}, "Ir": {"Vzz_1e21_V_per_m2": -18.3, "asymmetry": 0.0, "Vzz_axis": "along c", "isotope": "191Ir", "quadrupole_coupling_size_MHz": 361, "highest_NQR_line_MHz": 181}}}, "structure": {"cell": {"a": 5.198, "c": 8.809}, "sites": [["Y", "4f", "1/3", "2/3", 0.0629], ["Fe", "6h", 0.834, 0.668, 0.25], ["Ir", "2a", 0, 0, 0]], "relaxed_in": "r²SCAN", "starting_structure": "a guess, made by putting other elements into a structure that a learned potential had relaxed, and scaling its cell"}, "ground_state": {"method": "r²SCAN", "program": "dft", "energy_above_hull_meV_per_atom": 99, "magnetic_order": "ferromagnetic"}, "notes_on_the_results": {"notes": ["By Löwdin's projections in the DFT code, Ir's d orbitals hold 8.10 electrons, and dxy + dx²−y² − (dxz + dyz)/2 − dz² is +0.07, with z along the axis of Vzz. These counts move charge from anions to cations, so they compare only between sites with like neighbours, and to about 0.03 electron. A positive imbalance makes Vzz more positive, but uneven p orbitals, which aren't counted, often outweigh it.", "The gradient at Ir is less sure than the known error says.", "At Y and Fe, a coarser mesh of k-points may change the gradient by up to a quarter, or by 0.04 × 10²¹ V/m² where it is small."]}, "run_times": {"this_property": ["r²SCAN single point with electric field gradients (12 atoms, 1,152 k-points, spin-polarised): 3.2 min on 4 vCPUs (Intel Xeon).", "r²SCAN single point with electric field gradients on a coarser k-mesh as a check (12 atoms, 600 k-points, spin-polarised): 72 s on 4 vCPUs (Intel Xeon).", "r²SCAN single point (12 atoms, 600 k-points, spin-polarised): 35 s on 16 vCPUs (Intel Xeon).", "Together these used 27 vCPU-minutes."]}}